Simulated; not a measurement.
{"reaction": "In(OEt)3 + H2S → In(OEt)2(SH) + EtOH", "what": "Exchange of OEt in triethoxoindium with H2S, in the gas", "ligands": {"OEt": "ethoxo", "SH": "sulfanyl"}, "about": "Each species is calculated as one uncharged molecule in vacuum, in its lowest form found, whatever its form in a real solid, liquid or vapour. Molecules are chosen to fill series, and some have never been made.", "series": ["Exchange of OEt in M(OEt)3 with H2S, in the gas", "Exchange of X in InX3 with H2S, in the gas", "Exchange of OEt in In(OEt)3 with a co-reactant, in the gas"], "method": {"program": "The DFT code, in Gaussian basis sets, with all electrons and scalar relativity (X2C).", "structures": "Shapes, conformers and spins were searched with the learned potential OrbMol-v2. The lowest few of each spin were then relaxed in PBE0-D3(BJ), which also gave the harmonic vibrations. That used x2c-TZVPPall on C and H, and the energies' basis on other atoms.", "energies": "Single points on those structures, each with a search for lower electronic states, in x2c-TZVPPall (quadruple zeta from K on) with added diffuse functions, and with no counterpoise correction. Open shells are unrestricted, and so is a singlet where that lowers it. Each species has the spin that is lowest in ωB97M-V, which is the main method. ωB97M(2) is a double hybrid.", "CCSD(T)": "On restricted Hartree–Fock orbitals, in x2c-TZVPPall, plus MP2's change on going to x2c-QZVPPall with added diffuse functions. Hf to Hg instead have cc-pwCVTZ-PP and cc-pwCVQZ-PP, with core potentials. The valence is correlated, with any shells just under it, and the rest is frozen. It isn't extrapolated to a complete basis.", "thermal_terms": "An ideal gas at 1 bar, of rigid rotors with PBE0-D3(BJ)'s unscaled harmonic vibrations. The entropy of modes under about 100 cm⁻¹ is damped by Grimme's formula. Only one conformer counts, so entropies and free energies of floppy molecules are rough. All the methods share these terms, and the spin–orbit shift.", "charges_and_bond_orders": "Intrinsic charges and spin populations come from the DFT code's own form of intrinsic atomic orbitals, and bond orders are Wiberg–Mayer indices in similar orbitals.", "spin_orbit_coupling": "Its shift is that of self-consistent two-component PBE0, in a triple-zeta basis with spin–orbit core potentials on heavy atoms. A light degenerate radical has its first-order lowering instead, and a free F, Cl or Br atom has its hydride's shift plus that lowering (an atom's from the DFT code's built-in PBE atom)."}, "check_against_measurements": "This reaction counts as unchecked, as the check had too few cases like it. On 30 measured exchange enthalpies (nearly all the mean, per ligand, of replacing all of a centre's halides, methyls or hydrides with HF or water), ωB97M-V is off by a mean of 5 kJ/mol (11%), and passes the marks that were set beforehand.", "check_of_the_search": "Of 139 random reactions that were searched again, with 2.5 times the effort and other random starts, 0 of 263 species and 2 of 32 saddles came out over 4 kJ/mol lower. The largest fall in a barrier was 41 kJ/mol (13%). The reaction enthalpies moved by a mean of 0.1 kJ/mol (0.04%). That leaves out 1 whose repeat hadn't ended.", "products_less_reactants": {"enthalpy_at_298_K_kJ_per_mol": {"ωB97M-V": -61.1, "PBE0-D3(BJ)": -67.4, "r²SCAN-D4": -58.5, "ωB97M(2)": -58.6, "CCSD(T)": -58.2}, "agreement": "The 5 values agree on its sign. They span 9 kJ/mol, or 15% of ωB97M-V's.", "its_parts_kJ_per_mol": {"ωB97M-V electronic energy": -70.0, "spin–orbit shift": -0.1, "PBE0-D3(BJ) zero-point energy": 11.2, "heating to 298 K": -2.2}, "PBE0-D3(BJ)_entropy_at_298_K_J_per_mol_K": 22, "ωB97M-V_Gibbs_energy_at_1_bar_kJ_per_mol": {"298 K": -68, "500 K": -74, "700 K": -80}, "D3(BJ)_dispersion's_part_of_PBE0's_value_kJ_per_mol": 2.6}, "barrier": {"path": "One step, in the reactant's spin, in which one molecule of the co-reactant binds to the centre, and passes a hydrogen to the leaving ligand's donor atom. No other mechanism was searched, and one may be faster. Any complex of the two reactants isn't calculated here. Where a Lewis acid meets a base such as NH3 or H2O, the barrier from their complex can be higher by 100 kJ/mol or more.", "search": "It's the lowest found in 48 tries with the learned potential OrbMol-v2, refined in PBE0-D3(BJ). Only the potential's own saddle, which lies close by, was followed downhill to both sides.", "check_against_measurements": "This kind of step is unchecked, as the check had no such case. A check on 9 measured activation energies (of β-hydride elimination from alkyls of B, Al and Ga, and of the decay of SiH4, Si2H6 and GeH4) missed its marks, as only 5 gave a saddle in PBE0. With ωB97M-V added for such saddles, 9 of the same cases give one, and ωB97M-V is off by a mean of 10 kJ/mol (6.3%), and most on Si2H6, whose saddle lies under its products. Its changes between like molecules are 83% off, and too few are clear for a verdict.", "notes": ["The saddle lies below the separate reactants, which first bind to each other."], "from_the_separate_reactants_to_the_saddle_without_tunnelling": {"enthalpy_at_298_K_kJ_per_mol": {"ωB97M-V": -42.6, "PBE0-D3(BJ)": -52.1, "r²SCAN-D4": -54.7, "ωB97M(2)": -41.4, "CCSD(T)": -40.6}, "agreement": "The 5 values agree on its sign. They span 14 kJ/mol, or 33% of ωB97M-V's.", "its_parts_kJ_per_mol": {"ωB97M-V electronic energy": -42.2, "spin–orbit shift": 0.1, "PBE0-D3(BJ) zero-point energy": 3.3, "heating to 298 K": -3.8}, "PBE0-D3(BJ)_entropy_at_298_K_J_per_mol_K": -161, "ωB97M-V_Gibbs_energy_at_1_bar_kJ_per_mol": {"298 K": 5, "500 K": 39, "700 K": 72}, "D3(BJ)_dispersion's_part_of_PBE0's_value_kJ_per_mol": -14.1}, "saddle_in_PBE0-D3(BJ)": {"imaginary_wavenumber_cm⁻¹": 179, "breaking": [{"bond": "S–H", "length_Å": 1.44, "order": 0.75}, {"bond": "In–O", "length_Å": 2.07, "order": 0.55}], "forming": [{"bond": "O–H", "length_Å": 1.57, "order": 0.18}, {"bond": "In–S", "length_Å": 2.676, "order": 0.44}], "moving_hydrogen's_intrinsic_charge_e": 0.21, "centre's_intrinsic_charge_e": 1.22, "atoms_Å": "In 0.000 0.000 0.000; C -0.766 -3.184 0.781; C -1.905 -2.218 1.022; O -1.448 -0.897 1.177; H -0.039 -3.135 1.595; H -0.255 -2.952 -0.160; H -1.129 -4.211 0.706; H -2.441 -2.500 1.936; H -2.622 -2.282 0.192; C 1.826 -1.328 -2.469; C 0.751 -0.337 -2.861; O -0.313 -0.276 -1.944; H 2.297 -1.040 -1.523; H 1.402 -2.328 -2.357; H 2.613 -1.374 -3.226; H 1.204 0.655 -3.004; H 0.320 -0.627 -3.827; C 1.118 1.020 2.987; C 2.056 0.182 2.143; O 1.812 0.276 0.763; H 1.400 0.979 4.042; H 0.091 0.649 2.912; H 1.141 2.063 2.666; H 2.009 -0.864 2.479; H 3.088 0.517 2.305; S -1.851 1.843 0.582; H -2.136 0.507 1.037; H -2.418 1.630 -0.618"}}, "rates": {"method": "Transition-state theory for this one path, with no tunnelling or recrossing, for a free precursor molecule in 100 Pa of the co-reactant. It's capped where the step or its reverse would outrun the collisions of hard spheres 5 Å across. Where the two bind by over about 90 kJ/mol, most of the precursor can be held as their complex, and reacts more slowly than this. It's the forward rate alone, in the high-pressure limit, so a small molecule at a reactor's pressure can be far slower, and a surface far faster. The rates aren't checked against measurements, and an error of 10 kJ/mol changes one 8-fold at 300 °C. The methods share their entropies, whose error can be tenfold too, and isn't in the spread.", "200 °C": {"log10_of_the_rate_per_s": {"ωB97M-V": 6.2, "PBE0-D3(BJ)": 6.8, "r²SCAN-D4": 6.8, "ωB97M(2)": 6.1, "CCSD(T)": 6.0}, "spread_across_methods_in_powers_of_ten": 0.9, "at the cap that the reactants' meeting sets": ["PBE0-D3(BJ)", "r²SCAN-D4"], "in_ωB97M-V": {"set_by": "the saddle", "ΔH_kJ_per_mol": -42, "log10_of_the_prefactor_of_exp(−ΔH/RT)_per_s": 1.5}}, "300 °C": {"log10_of_the_rate_per_s": {"ωB97M-V": 5.4, "PBE0-D3(BJ)": 6.3, "r²SCAN-D4": 6.5, "ωB97M(2)": 5.3, "CCSD(T)": 5.2}, "spread_across_methods_in_powers_of_ten": 1.3, "in_ωB97M-V": {"set_by": "the saddle", "ΔH_kJ_per_mol": -42, "log10_of_the_prefactor_of_exp(−ΔH/RT)_per_s": 1.6}}, "400 °C": {"log10_of_the_rate_per_s": {"ωB97M-V": 4.9, "PBE0-D3(BJ)": 5.6, "r²SCAN-D4": 5.8, "ωB97M(2)": 4.8, "CCSD(T)": 4.7}, "spread_across_methods_in_powers_of_ten": 1.1, "in_ωB97M-V": {"set_by": "the saddle", "ΔH_kJ_per_mol": -41, "log10_of_the_prefactor_of_exp(−ΔH/RT)_per_s": 1.7}}}, "species": [{"species": "In(OEt)3", "name": "triethoxoindium", "formula": "C6H15InO3", "spin": "singlet", "starts_relaxed": {"by the learned potential": 56, "by DFT, until clearly higher": 3}, "in_PBE0-D3(BJ)": {"bonds_to_the_centre": [{"ligand": "OEt", "count": 3, "distances_Å": {"In–O": 1.979}, "bond_order": 0.78, "relaxed_force_constant_N_per_m": 288, "ligand's_intrinsic_charge_e": -0.44}], "angles_degrees": {"O–In–O": [120]}, "centre's_charge_e": {"intrinsic": 1.32, "Bader": 1.82}, "dipole_moment_D": 0.14, "highest_filled_level_eV": -7.54, "orbital_gap_eV": 5.98, "zero_point_energy_kJ_per_mol": 549.7, "entropy_at_298_K_J_per_mol_K": 520, "strongest_harmonic_infrared_bands_[cm⁻¹,km/mol]": [[553, 148], [1101, 196], [1133, 453], [2995, 241], [3103, 91]], "atoms_Å": "In 0.000 0.000 0.000; C -1.530 -0.764 2.844; C -2.329 -0.960 1.574; O -1.907 -0.133 0.514; H -1.575 0.279 3.167; H -0.482 -1.043 2.693; H -1.920 -1.387 3.653; H -3.381 -0.716 1.759; H -2.294 -2.017 1.279; C -1.462 1.303 -2.685; C -0.367 2.125 -2.042; O 0.571 1.347 -1.333; H -1.035 0.556 -3.358; H -2.065 0.793 -1.926; H -2.137 1.936 -3.265; H 0.196 2.661 -2.815; H -0.814 2.885 -1.388; C 3.275 0.233 0.635; C 2.697 -1.155 0.462; O 1.329 -1.235 0.790; H 4.345 0.241 0.417; H 3.133 0.580 1.661; H 2.796 0.943 -0.048; H 3.216 -1.857 1.125; H 2.873 -1.501 -0.566"}}, {"species": "H2S", "name": "hydrogen sulfide", "formula": "H2S", "smiles": "S", "spin": "singlet"}, {"species": "In(OEt)2(SH)", "name": "diethoxo(sulfanyl)indium", "formula": "C4H11InO2S", "spin": "singlet", "starts_relaxed": {"by the learned potential": 56, "by DFT, until clearly higher": 3}, "in_PBE0-D3(BJ)": {"bonds_to_the_centre": [{"ligand": "OEt", "count": 2, "distances_Å": {"In–O": 1.974}, "bond_order": 0.79, "relaxed_force_constant_N_per_m": 296, "ligand's_intrinsic_charge_e": -0.44}, {"ligand": "SH", "count": 1, "distances_Å": {"In–S": 2.369}, "bond_order": 1.02, "relaxed_force_constant_N_per_m": 190, "ligand's_intrinsic_charge_e": -0.23}], "angles_degrees": {"O–In–O": [117], "O–In–S": [120, 123]}, "centre's_charge_e": {"intrinsic": 1.13, "Bader": 1.64}, "dipole_moment_D": 0.58, "highest_filled_level_eV": -7.55, "orbital_gap_eV": 5.89, "zero_point_energy_kJ_per_mol": 390.3, "entropy_at_298_K_J_per_mol_K": 477, "strongest_harmonic_infrared_bands_[cm⁻¹,km/mol]": [[1099, 115], [1133, 313], [2985, 74], [2997, 76], [3103, 81]], "atoms_Å": "In 0.000 0.000 0.000; C -0.088 -0.769 3.262; C -1.403 -0.668 2.521; O -1.287 -0.962 1.147; H 0.622 -0.018 2.899; H 0.348 -1.762 3.130; H -0.226 -0.596 4.332; H -1.835 0.330 2.673; H -2.117 -1.390 2.933; C 0.842 3.193 -0.986; C 1.680 2.448 0.031; O 0.926 1.553 0.813; H 1.445 3.919 -1.537; H 0.410 2.504 -1.721; H 0.026 3.724 -0.492; H 2.507 1.933 -0.478; H 2.137 3.164 0.723; S 0.385 -0.726 -2.222; H -0.440 -1.776 -2.075"}}, {"species": "EtOH", "name": "ethanol", "formula": "C2H6O", "smiles": "CCO", "spin": "singlet"}], "run_times": ["search over shapes, conformers and spins, with the learned potential OrbMol-v2, 4 runs (3 to 25 atoms): 17 to 243 s each on 4 vCPUs (AMD EPYC).", "PBE0-D3(BJ) relaxations and vibrations, in the DFT code (25 atoms): 238 s on 16 vCPUs (AMD EPYC).", "single points in four functionals, with PBE0's charges and bond orders, in the DFT code, 2 runs (25 to 28 atoms): 125 to 155 s each on 16 vCPUs (AMD EPYC).", "PBE0-D3(BJ) relaxations and vibrations, in the DFT code, 2 runs (3 to 9 atoms): 8 to 13 s each on 4 vCPUs (AMD EPYC).", "single points in four functionals, with PBE0's charges and bond orders, in the DFT code, 2 runs (3 to 9 atoms): 10 to 28 s each on 4 vCPUs (AMD EPYC).", "PBE0-D3(BJ) relaxations and vibrations, in the DFT code (19 atoms): 329 s on 8 vCPUs (AMD EPYC).", "single points in four functionals, with PBE0's charges and bond orders, in the DFT code (19 atoms): 140 s on 8 vCPUs (AMD EPYC).", "PBE0 single points without and with spin–orbit coupling, in the DFT code, 3 runs (19 to 28 atoms): 18 to 46 s each on 8 vCPUs (AMD EPYC).", "CCSD(T) in a triple-zeta basis, and MP2 in a quadruple-zeta one, in the DFT code, 2 runs (25 to 28 atoms): 28 to 44 s each on one H200.", "PBE0 single points without and with spin–orbit coupling, in the DFT code, 2 runs (3 to 9 atoms): 3 to 4 s each on 4 vCPUs (AMD EPYC).", "CCSD(T) in a triple-zeta basis, and MP2 in a quadruple-zeta one, in the DFT code (3 atoms): 7 s on 4 vCPUs (AMD EPYC).", "CCSD(T) in a triple-zeta basis, and MP2 in a quadruple-zeta one, in the DFT code (19 atoms): 243 s on 32 vCPUs (AMD EPYC).", "CCSD(T) in a triple-zeta basis, and MP2 in a quadruple-zeta one, in the DFT code (9 atoms): 7 s on 8 vCPUs (AMD EPYC).", "search for the saddle point, with the learned potential OrbMol-v2 (28 atoms): 1,219 s on 4 vCPUs (AMD EPYC).", "PBE0-D3(BJ) saddle search and vibrations, in the DFT code (28 atoms): 310 s on 16 vCPUs (AMD EPYC)."]}